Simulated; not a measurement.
{"property": "binding of a point defect to a dislocation", "host": "BP", "host_structure": "zinc-blende", "dislocation": "30° Shockley partial", "burgers_vector": "1/6⟨112⟩, 1.85 Å long", "line": "⟨110⟩", "glide_plane": "{111}", "core": "B core", "form": "glide set, with its core atoms paired along the line", "defect": "Ti in place of B", "series": ["Substitutes for B, and its vacancy, at the 30° Shockley partial (B core) in BP, by defect", "Ti in place of B at the dislocations of BP, by dislocation"], "definition": "The defect's energy in the perfect crystal less that at its best place found at the core, each over the same cell without it, so that a positive value means attraction. The defect is defined by the atoms added and removed, and may take any shape. The main value has the Fermi level at the middle of each method's own gap, and on each side the charge that HSE06 makes stable there, among those found. The cores' own bands keep their filling.", "cell": "A periodic cell of 576 atoms, 12.8 Å long along the line, has two straight dislocations of opposite sign, joined by a ribbon of intrinsic stacking fault. Each lies 15 Å from the nearest other, and the cell was strained to cancel its mean stress, except along the line. The two cores are chemically unlike, and can carry opposite charges, which shifts each one's electrostatic potential. One dislocation takes the defect.", "method": "Plane-wave PAW DFT in our DFT code, at 0 K, with no vibrations or spin–orbit coupling. Every run has a cutoff of 330 eV (the middle of its fade, and below the program's default for many elements) and Gaussian smearing of 0.01 eV. r²SCAN relaxed the structures, at its own lattice. The values in HSE06 and a dielectric-dependent r²SCAN hybrid (11.4% exact exchange, which is 1/ε∞ in r²SCAN) are single points on those. Each supercell's energy follows our DFT code's search for lower electronic states, magnetic ones included. The reference is a perfect supercell of 576 atoms with the same length along the line. Forces are under 0.02 eV/Å, at the k-point (¼, ¼, ¼). Charged cells have Kumagai and Oba's correction, with r²SCAN's static permittivity (a mean of 8.8), and the two cells are aligned by the potential at the atoms farthest from the cores. A charge counts only where our own test finds its carriers bound to the defect, and not spread through the cell or along a core. A carrier that only a hybrid's own relaxation would trap is missed.", "search": "At the core the learned potential PET-MAD made 62 relaxations, from unlike sites and from random leaps. At each charge of the main search another learned potential relaxed 42 starts. DFT relaxed 12 structures: the lowest of those and some sites picked for their strain or bonding, and at other charges its own lowest and some with a bond opened. The perfect crystal was searched likewise, with 7 in DFT.", "known_errors": "This kind of calculation missed its small check against measurements. In Si, r²SCAN binds neutral O 44% and neutral B 90% more strongly than measured, and neutral Au 53% more weakly, though measurements average over sites. A weaker check of sites, mostly against images of nitride alloys, passed with 9 of 10: in eight cases in GaN, AlN and diamond (four from one experiment) r²SCAN puts the solute on the observed side of the core, as its size alone would, and in GaN it picks the dislocation that gathers more Al, but not the one that gathers more Mg. Binding energies in other hosts, and the charge levels, are unchecked. In 15 repeats, a cell with 1.8 times the atoms changed r²SCAN's binding by 0.025 eV (3%) on average, and by up to 0.08 eV (20%) for a charged dopant in GaAs. In 5, a longer line changed it by 0.016 eV (1%) on average. In 29 random cases, two searches from different seeds, one twice as wide and neither with exchanges of atoms, gave main values within 0.05 eV in 25. For a vacancy and an interstitial in SiC they differed by 0.6 and 0.7 eV (19 and 66%). In 6 cases the energy at some charge differed by over 0.1 eV, so the other charges and the levels are less sure. On 67 bindings in 14 semiconductors, r²SCAN in VASP differed by 0.024 eV (2%) on average, and at most by 0.18 eV (43%), for Cu in InP. That leaves out five in which VASP ended in another spin state, and those in which it gave no value. In 58 tests of r²SCAN, PBEsol and RPBE on small cells, these settings gave forces within 0.5% of those at 600 eV with the default cores.", "doubts": ["A charged defect's binding here includes the electrostatic potential of a charged line, which depends on the distance to the other core, and in a real crystal on its screening."], "charge": {"at_the_core": 1, "in_the_perfect_crystal": 0}, "binding_energy_eV": {"r²SCAN": 2.57, "HSE06": 2.46, "dielectric-dependent r²SCAN hybrid": 2.52}, "agreement": "All find attraction. They span 0.11 eV, or 4% of their mean size.", "by_charge": {"+1": {"r²SCAN at the core": "3 B + 4 P at 2.14–2.52 Å, 0.0 μB", "r²SCAN in the perfect crystal": "4 P + 3 B at 2.23–2.65 Å, 0.0 μB", "binding_eV": {"r²SCAN": 2.46, "HSE06": 2.5}}, "0": {"r²SCAN at the core": "3 B + 6 P at 2.17–2.69 Å, 1.0 μB", "r²SCAN in the perfect crystal": "4 P at 2.28 Å, 1.0 μB", "binding_eV": {"r²SCAN": 2.23, "HSE06": 2.01}}, "−1": {"r²SCAN at the core": "changes the other dislocation's bonds, probably by passing carriers to it", "r²SCAN in the perfect crystal": "4 P at 2.27 Å, 2.0 μB"}}, "charge_levels": {"about": "Transitions between the charges that count, in eV above the perfect crystal's valence edge, so with no shallow, hydrogen-like ones. HSE06 has only the charges that r²SCAN makes stable, or nearly so, in or near its gap, at the core or in the crystal. The core's are given only within the window in which the clean core stays neutral, as judged by the clean array's bands and by opening a bond to trap two carriers.", "r²SCAN": {"crystal's_gap": 1.42, "in_the_perfect_crystal": {"+1/0": 0.81, "0/−1": 1.29}, "window": [0.15, 1.15], "at_the_core": {"+1/0": 1.04}, "binding_eV_with_the_Fermi_level_at_the_window's_ends": [2.46, 2.23]}, "HSE06": {"crystal's_gap": 1.96, "in_the_perfect_crystal": {"+1/0": 0.95, "0/−1": 1.75}, "window": [0.16, 1.69], "at_the_core": {"+1/0": 1.43}, "binding_eV_with_the_Fermi_level_at_the_window's_ends": [2.5, 2.01]}}, "by_place": {"about": "r²SCAN's binding at each unlike place that it relaxed, with the charge 0 there and in the perfect crystal. It leaves out 1 where the defect didn't hold that charge or the other dislocation changed, which may be lower.", "columns": ["x from the core's middle (Å)", "y", "the clean site's volume (% over the crystal's)", "nearest atoms", "binding (eV)"], "rows": [[-0.4, 0.9, -3.9, "3 B + 6 P at 2.17–2.69 Å", 2.23], [0.5, 0.8, -3.3, "3 B + 4 P at 2.20–2.72 Å", 1.96], [1.4, -1.8, 6.6, "4 P + 1 B at 2.23–2.71 Å", 1.53], [-0.3, 2.9, -6.2, "4 P + 3 B at 2.27–2.55 Å", 0.46], [8.9, -7.5, 0.0, "4 P at 2.28 Å", 0.0, "between the dislocations"]]}, "structures_in_r²SCAN": {"about": "Of the main states. Atoms are given in Å from the guest, with z along the line, and at the core y normal to {111}. The crystal's nearest neighbours are 1.96 Å apart. A Löwdin charge depends on its basis, and suits only a comparison of the two places.", "clean_core": {"period_ang": 6.42, "in_6.42_ang_of_line": {"rings_of_3_4_5_or_7_atoms": {"5": 3}, "atoms_without_their_four_usual_neighbours": {"B bonded to 1 B and 3 P": 2}}, "shortest_and_longest_bonds_ang": {"B–P": [1.9, 2.07], "B–B": [1.89, 1.89]}, "least_and_greatest_bond_angle_deg": [88, 128]}, "at_the_core": {"ang_from_the_core's_middle": 1.0, "side": "the extra half-plane's (compressed)", "clean_site's_Voronoi_volume_percent_over_the_crystal's": -3.9, "clean_site's_neighbours": {"B": 1, "P": 3}, "electron's_potential_energy_at_the_clean_site_over_the_far_atoms'_eV": 0.74, "nearest_atoms": "3 B + 4 P at 2.14–2.52 Å", "ang_off_its_site": 0.72, "host_atoms_that_moved_over_0.3_bonds": 1, "Lowdin_charge_e": 0.72, "moment_added_to_the_cell_muB": 0.0, "charge_correction_eV": 0.11, "atoms": ["Ti 0.00 0.00 0.00", "B 0.53 -0.34 -2.05", "B -2.16 -0.50 -0.20", "P 0.55 1.80 1.25", "P -1.19 -1.19 1.58", "B -0.41 2.24 -0.44", "P 2.11 -1.09 0.64", "P -1.19 -1.16 -1.89", "P 0.53 1.56 -2.14", "P -2.24 1.51 -0.30", "B 3.16 -0.48 -0.88", "B 2.37 2.28 0.97", "P 2.17 -1.13 -2.50"]}, "in_the_perfect_crystal": {"nearest_atoms": "4 P at 2.28 Å", "ang_off_its_site": 0.02, "host_atoms_that_moved_over_0.3_bonds": 0, "Lowdin_charge_e": 0.74, "moment_added_to_the_cell_muB": 1.0, "guest's_Hirshfeld_moment_muB": 0.68, "relaxation_volume_from_the_cell's_pressure_ang3": 18.4, "atoms": ["Ti 0.00 0.00 0.00", "P 0.00 2.28 0.00", "P -2.15 -0.76 0.00", "P 1.10 -0.78 -1.83", "P 1.10 -0.78 1.84", "B 0.01 -0.01 -3.25", "B 0.01 -0.01 3.25", "B 1.91 2.66 0.00", "B -1.87 -2.69 0.00", "B -0.95 2.68 -1.64", "B -2.85 -0.01 -1.64", "B -0.95 2.68 1.65", "B -2.85 -0.01 1.65", "B 2.87 -0.02 -1.64", "B 2.87 -0.02 1.64", "B 0.97 -2.71 -1.64", "B 0.97 -2.71 1.64"]}}, "run_times": ["r²SCAN relaxation of the host alone in the dipole's cell, with a search for lower electronic states, in our DFT code (576 atoms): 23 s on one H100.", "a search of a defect's sites and shapes, with the learned potential PET-MAD, 2 runs (576 atoms): 434 to 702 s each on 16 vCPUs (AMD EPYC 9755).", "r²SCAN relaxation of the defect in the dipole's cell, with a search for lower electronic states, in our DFT code, 12 runs (576 atoms): 31 to 81 s each on one H100.", "relaxations with a learned potential, and not DFT, 6 runs (576 atoms): 5 to 13 s each on one shared H100.", "r²SCAN relaxation of the host after the guest has left, in the dipole's cell, with a search for lower electronic states, in our DFT code, 2 runs (576 atoms): 20 to 21 s each on one H100.", "HSE06 single point of the defect in the dipole's cell, with a search for lower electronic states, in our DFT code, 2 runs (576 atoms): 40 to 52 s each on one H100.", "HSE06 single point of the host alone in the dipole's cell, with a search for lower electronic states, in our DFT code (576 atoms): 33 s on one H100.", "r²SCAN relaxation of carriers that the clean core traps, in the dipole's cell, with a search for lower electronic states, in our DFT code, 2 runs (576 atoms): 23 to 29 s each on one H100.", "dielectric-dependent r²SCAN hybrid single point of the defect in the dipole's cell, with a search for lower electronic states, in our DFT code (576 atoms): 54 s on one H100.", "dielectric-dependent r²SCAN hybrid single point of the host alone in the dipole's cell, with a search for lower electronic states, in our DFT code (576 atoms): 44 s on one H100.", "r²SCAN relaxation of the host alone in the perfect supercell, with a search for lower electronic states, in our DFT code (576 atoms): 20 s on one H100.", "r²SCAN relaxation of the defect in the perfect supercell, with a search for lower electronic states, in our DFT code, 7 runs (576 atoms): 30 to 46 s each on one H100.", "HSE06 single point of the defect in the perfect supercell, with a search for lower electronic states, in our DFT code, 3 runs (576 atoms): 40 to 95 s each on one H100.", "HSE06 single point of the host alone in the perfect supercell, with a search for lower electronic states, in our DFT code (576 atoms): 32 s on one H100.", "dielectric-dependent r²SCAN hybrid single point of the defect in the perfect supercell, with a search for lower electronic states, in our DFT code (576 atoms): 88 s on one H100.", "dielectric-dependent r²SCAN hybrid single point of the host alone in the perfect supercell, with a search for lower electronic states, in our DFT code (576 atoms): 41 s on one H100."]}